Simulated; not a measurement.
{"material": "amorphous Al₆₅Si₃₅ oxynitride with 37% N", "nominal_atomic_percent": {"Al": 26.93, "N": 21.67, "O": 36.9, "Si": 14.5}, "how_its_cells_were_made": "The learned potential PET-MAD-S 1.6 cooled 6 melts of about 99 atoms (starting temperature 3700 to 4300 K) at 82 to 94 K/ps, with its pressure corrected to DFT's, to 45% of their starting temperature, and then to 300 K in a few ps. VASP, in r²SCAN+rVV10 without spin, then relaxed each glass's atoms and volume at 0 K. Springs kept the hot anions from pairing. So fast a quench leaves more disorder than a real glass has, and the composition may really crystallise or unmix.", "cell": "Number 2 of 6. One cell's values scatter about the glass's.", "atoms_in_the_cell": {"Al": 26, "N": 22, "O": 36, "Si": 15}, "structure": {"method": "A learned potential's quench, last relaxed in r²SCAN+rVV10 by our DFT code.", "cubic_cell_side_angstrom": 10.312, "positions_angstrom": {"Al": [[8.81, 9.2, 2.27], [8.27, 4.01, 9.82], [1.29, 4.42, 7.93], [4.68, 2.79, 2.85], [0.6, 2.45, 5.36], [6.57, 7.55, 7.12], [2.3, 9.41, 6.32], [0.95, 7.45, 3.7], [4.09, 7.8, 4.84], [2.88, 6.54, 7.64], [4.16, 2.65, 5.94], [9.76, 9.15, 9.73], [2.63, 9.73, 9.35], [8.17, 7.22, 4.57], [1.41, 8.87, 1.63], [4.51, 0.24, 1.31], [10.13, 7.9, 6.55], [5.95, 8.32, 2.21], [3.29, 6.51, 2.64], [5.47, 2.73, 10.2], [5.86, 5.43, 8.66], [8.58, 4.43, 6.99], [3.05, 5.12, 10.06], [2.42, 2.42, 0.16], [5.69, 5.37, 1.15], [0.51, 5.41, 5.72]], "N": [[2.35, 2.49, 6.15], [10.01, 5.54, 7.4], [8.59, 3.15, 8.26], [8.52, 5.43, 2.24], [9.45, 0.66, 9.44], [0.05, 1.51, 6.89], [3.67, 9.57, 5.19], [5.35, 9.09, 0.62], [8.08, 8.28, 6.2], [2.86, 2.47, 2.37], [7.02, 5.77, 4.56], [9.11, 3.05, 0.83], [8.95, 5.77, 9.89], [1.61, 5.89, 9.09], [6.39, 4.36, 10.09], [0.2, 9.05, 3.07], [0.84, 1.26, 3.94], [9.03, 8.18, 0.79], [6.93, 5.41, 7.16], [5.02, 6.96, 6.18], [10.03, 6.84, 4.88], [7.72, 0.72, 7.16]], "O": [[8.84, 0.54, 1.79], [8.16, 3.34, 3.43], [5.22, 9.99, 2.93], [2.54, 7.14, 4.33], [7.57, 8.33, 3.21], [1.73, 7.19, 2.02], [6.7, 6.81, 1.25], [5.01, 1.61, 7.05], [9.94, 7.95, 8.41], [8.78, 0.12, 4.66], [4.02, 5.93, 1.03], [3.65, 8.35, 8.95], [0.92, 1.47, 1.11], [6.14, 7.25, 8.88], [2.95, 4.88, 3.19], [3.85, 3.41, 10.03], [4.72, 1.8, 4.36], [4.96, 4.16, 5.55], [1.22, 9.18, 10.24], [3.32, 0.78, 10.24], [2.61, 10.09, 2.21], [6.23, 1.47, 9.33], [5.79, 4.3, 2.63], [2.24, 0.19, 7.79], [4.76, 7.39, 3.18], [5.3, 1.89, 1.48], [6.27, 10.04, 5.24], [1.8, 4.16, 0.77], [1.87, 7.84, 6.97], [2.12, 5.2, 6.53], [4.09, 5.54, 8.56], [5.8, 9.5, 8.08], [0.59, 9.4, 5.71], [0.46, 3.91, 2.96], [1.62, 2.75, 8.77], [9.9, 3.9, 5.54]], "Si": [[9.27, 3.86, 2.29], [8.38, 6.62, 0.93], [0.04, 10.17, 4.35], [1.98, 3.94, 2.36], [1.79, 1.18, 2.56], [4.91, 0.13, 4.48], [1.61, 1.7, 7.45], [5.24, 8.57, 9.36], [5.85, 5.48, 5.8], [9.03, 1.54, 7.97], [9.54, 1.43, 0.66], [10.22, 6.32, 8.91], [7.31, 4.73, 3.32], [6.15, 0.83, 7.88], [7.76, 9.96, 5.84]]}}, "density": {"method": "The volume that VASP's r²SCAN+rVV10 gave after the learned potential's quench.", "known_error": "It was 4% from the measured density (root mean square) in 45 oxide glasses and dense films.", "g_per_cm3": 3.04}, "thermal_conductivity": {"method": "Calculated by the harmonic theory of Allen and Feldman, in r²SCAN+rVV10 without spin, by our plane-wave PAW DFT code. That relaxed the cell's atoms again at its volume, to 0.003 eV/Å, and found its force constants by perturbation theory, at 500 eV and Γ. They were interpolated to 4×4×4 wavevectors, with the long-ranged forces of the Born charges. A mode's diffusivity sums its couplings to the others by the heat flux, and we gave that sum's delta function a Gaussian's standard deviation of 1.6 meV, which is four spacings of the lower half of the modes. The modes have Bose–Einstein statistics, and the structure is frozen at every temperature. Anharmonicity, the long free paths of sound waves, any electrons' heat and a film's interfaces are left out.", "known_error": "It usually reads low, and it failed its check on films. For about 55 bulk oxide glasses at room temperature, it gave a median 0.8 of the measured value, and 0.65 to 1.1 for eight in ten. About a quarter of those were measured as diffusivities, which we multiplied by our own heat capacities. For 19 oxide and nitride films the median was 0.8 too, but that range was 0.5 to 1.6, and it predicted the changes between one laboratory's films no better than assuming none. In–Zn and In–Ga–Zn oxides read 0.45 to 0.75, and no oxide of Hf or Zr could be checked. Other temperatures are nearly unchecked, and the cold values can be much lower still, as Si₃N₄'s was at 100 K.", "at_300_k_w_per_m_k": 1.4, "along_x_y_and_z_at_300_k_w_per_m_k": [1.29, 1.55, 1.37], "by_temperature_w_per_m_k": {"100 K": 0.531, "150 K": 0.852, "200 K": 1.09, "250 K": 1.27, "300 K": 1.4, "400 K": 1.57, "500 K": 1.67, "600 K": 1.74}}, "dielectric_response": {"method": "Perturbation theory in r²SCAN+rVV10 by our DFT code, on a shifted 2×2×2 mesh, with the ions' part from the harmonic modes at Γ. One soft mode can dominate that part in a cell.", "known_error": "These weren't themselves checked against measurements. In 356 oxide cells both constants were a median 2% above those of a method in VASP, whose static constant erred by about 25% against measured oxides. That one was 1.6 to 1.8 times too high for five of nine films with much La or Zr, and only 0.4 to 0.6 of the four highest measured constants, those of Nb₂O₅, SrTa₂O₆, LaLuO₃ and a bismuth borate.", "electronic_dielectric_constant": 3.25, "static_dielectric_constant": 9.73, "mean_born_charges_e": {"Al": 2.77, "N": -2.25, "O": -1.93, "Si": 3.14}}, "run_times": ["r²SCAN+rVV10 relaxation, perturbation theory with a field and Allen–Feldman sums in our DFT code (99 atoms): 355 s on 16 vCPUs (AMD EPYC)."]}